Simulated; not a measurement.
{"formula": "SrLa3Au4", "space_group": "P4/mmm", "property": "orbital make-up of the electronic states", "method": {"name": "r²SCAN, with Löwdin's projections of the states", "program": "our DFT code", "known_error": "In our tests on 61 crystals, our DFT code and VASP agreed within 0.05 eV on a centre and 1 point on a share nine times in ten, but another choice of orbitals often changes a share by 10 to 60% of itself, and typically moves a centre by 0.1 eV, or by 0.3 for an early metal's d and 0.7 for a metal's p."}, "notes": ["Our DFT code projects the states on free atoms' orbitals, made orthogonal by Löwdin's method, and our own script averages over energy, so counts and shares are approximate.", "A shell's centre is the mean energy of the middle 80% of its filled states, over all its element's atoms, and its marks are the means around their 10% and 90% points. Its count includes its share of the bonds, so a formally empty shell has one too.", "Energies are from the Fermi level, and states are counted down to −12 eV, or −17 for La 5d. A shell may have gaps between its marks, so its centre is a mean and needn't be a level. Weight in a distant band can pull a mark far out, and the centre too.", "Densities of states are of both spins, and are converged to about 5%, except beside narrow peaks and in dips. Those at the Fermi level are averaged over about 0.1 eV, so beside a steep edge they take in its tail.", "The rest of the states lies in shells that aren't named, such as most elements' outer s, or in no orbital, as between the atoms. Most metals' empty p shells aren't projected on, so their neighbours' counts and shares take in part of that weight.", "The empty d shell of Sr is projected on for the shares, and not for the counts.", "The d shells of Sr and La are wide enough to take in part of the neighbours' states, so their weight in the filled states and at the Fermi level can be too high.", "The f shell of La is empty in the free atom, so its count is mixed in from other states, and its weight in the filled states and at the Fermi level depends much on the projection.", "These states are calculated without spin–orbit coupling, which would split Au 5d."], "values": {"filled_shells": {"La 5d": {"electrons_per_atom": 2.3, "centre_eV": -2.36, "lower_mark_eV": -5.3, "upper_mark_eV": -0.2}, "La 4f": {"electrons_per_atom": 0.2, "centre_eV": -2.13, "lower_mark_eV": -5.0, "upper_mark_eV": -0.1}, "Au 5d": {"electrons_per_atom": 9.6, "centre_eV": -4.78, "lower_mark_eV": -5.2, "upper_mark_eV": -4.1}}, "states_at_the_fermi_level_per_eV_per_atom": 0.78, "mean_states_per_eV_per_atom_in_ranges_from_the_fermi_level": {"−1.5 to 0 eV": 0.55, "−0.3 to 0 eV": 0.83, "0 to 0.3 eV": 0.66, "0 to 1.5 eV": 1.11}, "shares_at_the_fermi_level_percent": {"La 5d": 47, "Sr 4d": 9, "La 4f": 7, "Au 5d": 6, "the rest": 30}, "states_at_the_fermi_level_per_eV_per_atom_of_its_element": {"Sr 4d": 0.58, "La 5d": 0.98, "La 4f": 0.15, "Au 5d": 0.097}}, "structure": {"cell": {"a": 5.35, "c": 7.538}, "sites": [["Sr", "1a", 0, 0, 0], ["La", "1b", 0, 0, 0.5], ["La", "1c", 0.5, 0.5, 0], ["La", "1d", 0.5, 0.5, 0.5], ["Au", "4i", 0, 0.5, 0.2604]], "relaxed_in": "r²SCAN", "starting_structure": "a calculated one from the Alexandria database"}, "ground_state": {"method": "r²SCAN", "program": "our DFT code", "energy_above_hull_meV_per_atom": 55, "magnetic_order": "none"}, "notes_on_the_results": {"notes": ["Within 1.5 eV of the Fermi level the density of states, per eV and atom and averaged over about 0.1 eV, is highest (2.73) at the upper end of that range. Within 1.5 eV of the Fermi level it is lowest (0.17) at the lower end of that range."]}, "run_times": {"this_property": ["Our DFT code, r²SCAN single point with density of states, 2 runs (8 atoms, 245 k-points, 1,296-point k-mesh for the density of states): 14 to 19 s each on 16 vCPUs (AMD EPYC).", "Of these, the runs added for the analysis of the shells (methods run: r²SCAN) used 3.7 vCPU-minutes.", "Of these, the runs added for the analysis of the Fermi level (methods run: r²SCAN) used 5.1 vCPU-minutes.", "A calculation may also rest on runs that weren't added for it."]}}